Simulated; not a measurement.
{"formula": "SrPb2NpO6", "space_group": "R3", "property": "Mössbauer parameters", "of": {"nucleus": "237Np"}, "method": {"name": "r²SCAN", "program": "dft", "known_error": "In our tests its isomer shifts missed 6 measured ones by 6 mm/s on average, of a range of 92."}, "notes": ["The parameters are for atoms at rest. They are calculated with harder PAW data than usual. Velocities are for the γ ray of 59.54 keV. They are calculated without the U, on the structure and in the magnetic order that r²SCAN+U gave. The coupling is eQVzz, for the ground level's tabulated quadrupole moment Q of +3886 mb (Stone, IAEA, INDC(NDS)-0833, 2021).", "The isomer shift is against NpAl₂, from the density at the nucleus by a straight line that is fitted to the measured shifts of 6 sites. So few sites, of which only one is in a metal, make the known error itself unsure. The one of Np(VI) was missed by 16 mm/s when it was left out of the fit. We haven't compared this nucleus's calculated couplings with measured ones.", "Spin–orbit coupling is left out, which can move the gradients at and beside Pb and Np. In our tests it moved some heavy elements' by next to nothing, and Bi's in Bi₂Se₃ by over half.", "The gradients are those of the magnetic state, whose order, uneven filling of the orbitals or slight distortion can give a site a gradient or an asymmetry that the structure's symmetry forbids.", "The line was fitted to shifts from −57 to +35 mm/s, so one outside that range may be further off.", "The remaining notes are on the crystal's structure and ground state.", "The ground state's moments on neptunium are the spins alone, without the orbital moments that spin–orbit coupling brings. The real moments on neptunium, and their order, may be quite different, or they may vanish.", "With spin–orbit coupling a gap in r²SCAN+U is usually too narrow, so it needn't be nearer the real one than the gap without.", "r²SCAN+U can choose the wrong magnetic order, or give one to a crystal that really has none."], "caution": "The crystal's structure or ground state is in some doubt; see the notes after the results.", "structure": {"cell": {"a": 6.158, "c": 15.259}, "sites": [["Sr", "3a", 0, 0, 0], ["Pb", "3a", 0, 0, 0.2238], ["Pb", "3a", 0, 0, 0.7303], ["Np", "3a", 0, 0, 0.5101], ["O", "9b", 0.0342, 0.758, 0.5961], ["O", "9b", 0.0777, 0.3468, 0.108]], "relaxed_in": "r²SCAN+U (U = 1 eV on Np)", "starting_structure": "a calculated one from the Alexandria database"}, "values": {"sites": {"Np": {"isomer_shift_mm_per_s": -62, "quadrupole_coupling_mm_per_s": null}}}, "ground_state": {"method": "r²SCAN+U", "program": "dft", "energy_above_hull_meV_per_atom": 84, "magnetic_order": "ferromagnetic", "kind_of_order_is_decided_in_this_method": false}, "notes_on_the_results": {"notes": ["At Np the calculation gives a quadrupole coupling eQVzz of +23.56 mm/s, from Vzz = +12.0 along c and η = 0, with Vzz in 10²¹ V/m².", "No quadrupole coupling is given as a value, since the f shell may be partly filled, and this calculation can't be relied on for which of its orbitals are filled.", "No hyperfine field is given, since at Np it usually comes mostly from the 5f electrons' orbital moment, which needs spin–orbit coupling.", "The remaining notes are on the crystal's structure and ground state.", "The magnetic order is undecided, since the lowest states are too close to rank with confidence.", "The electrons with a U may settle in several states, and this is the lowest that a search found in this cell."]}, "run_times": {"this_property": ["r²SCAN single point, 2 runs (10 atoms, spin-polarised): 32 s (4×4×4 k-mesh) and 93 s (6×6×6 k-mesh) on 4 vCPUs (Intel Xeon).", "r²SCAN single point with electric field gradients (10 atoms, 6×6×6 k-mesh, spin-polarised, 800 eV cutoff): 3.6 min on 4 vCPUs (Intel Xeon).", "Together these used 23 vCPU-minutes."]}}